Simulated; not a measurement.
{"formula": "Mg(VO)2(PO4)2", "space_group": "C2/m", "property": "magnetic ordering temperature, exchange couplings and magnons", "method": {"name": "r²SCAN+U (U = 1 eV on V) fit to collinear orders' energies, with a classical Monte Carlo", "program": "The DFT code and UppASD 6.0.2", "known_error": "On oxides and fluorides with a U it was mostly too low, and came within a quarter of the measured ordering temperature for 7 of 9 in our first test but only 1 of 11 in a second, where it gave 0.1 to 2 times the measured one, and it was far too high for a ferromagnetic iodide."}, "notes": ["These values belong to the calculated collinear order, which may well not be the real one, and another order would have others.", "The couplings are from the energies of collinear orders, with the relaxed crystal held. 19 runs were made, in cells of up to 30 atoms. The k-meshes have 27 to 54 points.", "The model leaves out anisotropy, which can hold a collinear order against a small gain.", "The Curie–Weiss temperature is much rougher than an ordering temperature, and can have the wrong sign where couplings compete.", "A coupling's neighbours are the number of such pairs that an atom of its first site has, on average.", "With the same couplings, quantum spins S would have mean-field and Curie–Weiss temperatures (S + 1)/S times as large as these classical ones.", "With a U the couplings and magnons may still be too strong. Classical spins order too low, which can hide that in the temperature.", "The remaining notes are on the crystal's structure and ground state.", "r²SCAN+U can choose the wrong magnetic order, or give one to a crystal that really has none.", "A U can give moments to a compound with one d electron that really has none, as it does the metal SrVO₃, and VO₂, whose ions really pair."], "structure": {"cell": {"a": 8.989, "b": 8.792, "c": 4.648, "beta": 94.94}, "sites": [["Mg", "2a", 0, 0, 0], ["V", "4i", 0.2472, 0, 0.5855], ["P", "4h", 0, 0.2523, 0.5], ["O", "4i", 0.2053, 0, 0.2416], ["O", "8j", 0.0926, 0.147, 0.7179], ["O", "8j", 0.1038, 0.3459, 0.3293]], "relaxed_in": "r²SCAN+U (U = 1 eV on V)", "starting_structure": "a calculated one from the Materials Project"}, "values": {"neel_temperature_K": 1.8, "mean_field_temperature_K": 4.0, "curie_weiss_temperature_K": -0.058, "model_keeps_the_order": false, "magnon_bandwidth_meV": null, "mean_spins_with_what_they_induce_μB": {"V": 1.0}, "chief_couplings": [{"pair": "V–V", "distance_Å": 4.45, "neighbours": 1, "spins": "parallel", "J_meV": 0.5}, {"pair": "V–V", "distance_Å": 4.47, "neighbours": 2, "spins": "opposed", "J_meV": 0.11}, {"pair": "V–V", "distance_Å": 4.65, "neighbours": 2, "spins": "parallel", "J_meV": 0.03}, {"pair": "V–V", "distance_Å": 4.68, "neighbours": 1, "spins": "parallel", "J_meV": -0.07}, {"pair": "V–V", "distance_Å": 5.7, "neighbours": 1, "spins": "parallel", "J_meV": 0.02}, {"pair": "V–V", "distance_Å": 5.84, "neighbours": 2, "spins": "opposed", "J_meV": 0.01}, {"pair": "V–V", "distance_Å": 6.13, "neighbours": 1, "spins": "parallel", "J_meV": 0.0}, {"pair": "V–V", "distance_Å": 6.29, "neighbours": 4, "spins": "opposed", "J_meV": -0.19}, {"pair": "V–V", "distance_Å": 7.58, "neighbours": 4, "spins": "opposed", "J_meV": 0.0}, {"pair": "V–V", "distance_Å": 8.79, "neighbours": 2, "spins": "parallel", "J_meV": 0.0}]}, "ground_state": {"method": "r²SCAN+U", "program": "dft", "energy_above_hull_meV_per_atom": 33, "magnetic_order": "antiferromagnetic"}, "notes_on_the_results": {"notes": ["They are fitted to E = −Σ J e·e over pairs of unit vectors, so a positive J favours parallel spins. There are 10 couplings, out to 8.8 Å, which take in those of longer bonds. The fit has no separate term for 4 bonds within that reach, the shortest at 6.72 Å, so their couplings are either missing or taken in by others. The fit misses the energies by 0.00 meV per spin, where those energies span 1.2 meV per spin.", "All of one atom's couplings add up to: V +1.03 meV. In such a sum each counts as positive where it favours this order. In the model, parallel spins lie 0.52 meV per spin above this order, with the structure held.", "Cooled in UppASD, the model ends in a spiral or canted state, under 0.01 meV per spin below this order. That gain is 0.9% of the cooled state's energy. In that state the V–V pairs at 4.47 Å that are opposed in this order have a mean cosine of −0.63, and the V–V pairs at 6.29 Å that are opposed in this order have a mean cosine of −0.92.", "In a classical Monte Carlo (UppASD) the cooled state orders at 1.8 K, against 4.0 K in mean field. That state isn't the collinear order that was calculated, but is nearly level with it and has no net moment either, so its temperatures are taken for the crystal's.", "The remaining notes are on the crystal's structure and ground state.", "The crystal lies 33 meV per atom above another structure of this formula, one built by analogy with a form of NiV₂P₂O₁₀, in space group P2_1/c."]}, "run_times": {"this_property": ["r²SCAN+U single point, 17 runs (30 atoms, spin-polarised): from 7 s to 22 s (both of those: 36 k-points) on 16 vCPUs, summing to 3.9 min.", "r²SCAN+U single point, 2 runs (15 atoms, 54 k-points, spin-polarised): 30 to 43 s each on 4 vCPUs (Intel Xeon).", "UppASD, classical Heisenberg Monte Carlo temperature scan with the model's ground state (4 spins and 40 couplings per cell, supercells of some thousands of spins): 34 s on 16 vCPUs (AMD EPYC).", "Together these used 76 vCPU-minutes."]}}